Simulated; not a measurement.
{"formula": "PbUSiO6·H2O", "space_group": "P2_1/c", "property": "spin–orbit splittings at the band edges", "method": {"name": "r²SCAN with spin–orbit coupling", "program": "dft", "known_error": "In our tests on 11 semiconductors with no atom heavier than tellurium, r²SCAN's split-off energies were typically 5% under the measured ones (in Carrier and Wei, arXiv:cond-mat/0403409), while its gaps are usually too narrow, and its spin splittings have had only one test against measurement (Sakano et al., arXiv:1205.3005)."}, "notes": ["The bands, and so the gap, were made self-consistent with spin–orbit coupling, with no atom moved.", "The crystal has an inversion, which with time reversal keeps every level twofold, so no band's spins are split.", "Coordinates of k are in the reciprocal axes of the conventional cell.", "The remaining notes are on the crystal's structure and ground state.", "Where empty 5f levels set the gap, that in r²SCAN can be far narrower than a hybrid functional's, and we haven't tested it against measurement.", "With spin–orbit coupling a gap in r²SCAN is usually too narrow, so it needn't be nearer the real one than the gap without."], "caution": "The crystal's structure or ground state is in some doubt; see the notes after the results.", "structure": {"cell": {"a": 6.782, "b": 6.897, "c": 13.293, "beta": 104.24}, "sites": [["Pb", "4e", 0.065, 0.0658, 0.3783], ["U", "4e", 0.4758, 0.227, 0.1769], ["H", "4e", 0.0622, 0.5192, 0.589], ["H", "4e", 0.1341, 0.5238, 0.3751], ["Si", "4e", 0.4042, 0.7107, 0.0738], ["O", "4e", 0.0695, 0.0723, 0.9103], ["O", "4e", 0.1747, 0.633, 0.026], ["O", "4e", 0.2051, 0.2249, 0.6634], ["O", "4e", 0.2486, 0.6855, 0.2999], ["O", "4e", 0.4102, 0.5935, 0.6441], ["O", "4e", 0.4629, 0.2315, 0.5112], ["O", "4e", 0.4774, 0.0606, 0.3338]], "relaxed_in": "r²SCAN", "starting_structure": "a calculated one from the Materials Project"}, "values": {"r²SCAN_gap_without_the_coupling_eV": 2.05, "r²SCAN_gap_with_the_coupling_eV": 1.86, "valence_top_at": "zone-boundary point k = (0.5, 0, 0)", "conduction_bottom_at": "zone-boundary point k = (0.5, 0, 0)", "valence_spin_splitting_meV": 0, "valence_spin_splitting_coefficient_α_eV_Å": 0, "conduction_spin_splitting_meV": 0, "conduction_spin_splitting_coefficient_α_eV_Å": 0}, "ground_state": {"method": "r²SCAN", "program": "dft", "energy_above_hull_meV_per_atom": 0, "magnetic_order": "none"}, "notes_on_the_results": {"notes": ["Without the coupling, neither edge is a threefold level that lies clear of the other bands, so no split-off energy is given.", "The remaining notes are on the crystal's structure and ground state.", "The ground state's band edges weren't searched for again with spin–orbit coupling, so its gap with that may be too wide."]}, "run_times": {"this_property": ["r²SCAN+SOC single point with band energies (48 atoms, 24 k-points, with a search for the band edges over many further k-points): 45 s on 16 vCPUs (AMD EPYC)."]}}